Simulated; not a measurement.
{"formula": "CsLiThBr6", "space_group": "P-31c", "property": "spin–orbit splittings at the band edges", "method": {"name": "r²SCAN with spin–orbit coupling", "program": "dft", "known_error": "In our tests on 11 semiconductors with no atom heavier than tellurium, r²SCAN's split-off energies were typically 5% under the measured ones (in Carrier and Wei, arXiv:cond-mat/0403409), while its gaps are usually too narrow, and its spin splittings have had only one test against measurement (Sakano et al., arXiv:1205.3005)."}, "notes": ["The bands, and so the gap, were made self-consistent with spin–orbit coupling, with no atom moved.", "The crystal has an inversion, which with time reversal keeps every level twofold, so no band's spins are split.", "The remaining notes are on the crystal's structure and ground state.", "The gap of a halide in r²SCAN+rVV10 is typically 25 to 35% too narrow, by our tests.", "With spin–orbit coupling a gap in r²SCAN+rVV10 is usually too narrow, so it needn't be nearer the real one than the gap without."], "values": {"r²SCAN_gap_without_the_coupling_eV": 4.54, "r²SCAN_gap_with_the_coupling_eV": 4.37, "valence_top_at": "Γ", "conduction_bottom_at": "Γ", "valence_spin_splitting_meV": 0, "valence_spin_splitting_coefficient_α_eV_Å": 0, "conduction_spin_splitting_meV": 0, "conduction_spin_splitting_coefficient_α_eV_Å": 0}, "structure": {"cell": {"a": 7.158, "c": 16.175}, "sites": [["Cs", "2b", 0, 0, 0], ["Li", "2c", "1/3", "2/3", 0.25], ["Th", "2d", "2/3", "1/3", 0.25], ["Br", "12i", 0.0098, 0.3706, 0.1497]], "relaxed_in": "r²SCAN+rVV10", "starting_structure": "a calculated one from the Alexandria database"}, "ground_state": {"method": "r²SCAN+rVV10", "program": "dft", "energy_above_hull_meV_per_atom": 54, "magnetic_order": "none"}, "notes_on_the_results": {"notes": ["Without the coupling, neither edge is a threefold level that lies clear of the other bands, so no split-off energy is given."]}, "run_times": {"this_property": ["r²SCAN single point, 2 runs (18 atoms): 12 s (32 k-points) and 15 s (75 k-points) on 4 vCPUs (Intel Xeon).", "r²SCAN single point with band energies, 2 runs (18 atoms, 32 k-points): 10 s (bands at 12 k-points) and 19 s (bands at 30 k-points) on 16 vCPUs (Intel Xeon).", "r²SCAN+SOC single point with band energies (18 atoms, 32 k-points, with a search for the band edges over many further k-points): 22 s on 16 vCPUs (Intel Xeon).", "Together these used 15 vCPU-minutes."]}}